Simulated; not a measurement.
{"formula": "LiTl3Pu2S6", "space_group": "C2/m", "property": "magnetic ground state among collinear orders", "method": {"name": "r²SCAN+rVV10", "program": "dft", "known_error": "On compounds of Ce, Yb and the actinides in our tests, it told rightly whether a magnet has a net moment or is an antiferromagnet in 29 of 41, and gave moments to 30 of 43 that have no magnetic order."}, "notes": ["The moments are spins alone, and a site's is that within a sphere whose radius is about 0.4 of its atom's shortest bond.", "A label such as S2 counts that element's sites, in the structure's order.", "The values with spin–orbit coupling rest on a further run, with no atom moved and the spins started along c. All the others leave it out. A small change in an actinide's spin doesn't show that the coupling matters little.", "A partly filled 5f shell has several states in r²SCAN, and a calculation can end in one that is up to 0.1 eV per atom above the lowest, with another gap and another ranking of the magnetic orders.", "The moments on plutonium are the spins alone, without the orbital moment, which opposes the spin and is usually as large or larger. The real moments on plutonium, and their order, may be quite different, or they may vanish. With five 5f electrons plutonium's real moment is about 1 μB at most, and with six it is zero, so a larger spin here doesn't mean a larger real moment.", "This is the lowest state found from 12 collinear starts.", "r²SCAN puts the filled 5f levels of plutonium too high and the empty ones too low, so the real gap may be much wider than r²SCAN's."], "structure": {"cell": {"a": 6.814, "b": 12.056, "c": 7.707, "beta": 107.36}, "sites": [["Li", "2a", 0, 0, 0], ["Tl", "2d", 0, 0.5, 0.5], ["Tl", "4h", 0, 0.1599, 0.5], ["Pu", "4g", 0, 0.3338, 0], ["S", "4i", 0.2764, 0, 0.808], ["S", "8j", 0.241, 0.1746, 0.203]], "relaxed_in": "r²SCAN+rVV10", "starting_structure": "a calculated one from the Alexandria database"}, "values": {"magnetic_order": "antiferromagnetic", "kind_of_order_is_decided_in_this_method": null, "net_moment_μB_per_formula_unit": 0.0, "site_moments_μB": {"Pu": [4.03, -4.03], "S2": [0.09, -0.09]}, "with_spin_orbit": {"sizes_of_spin_moments_μB": {"Pu": 3.81}}, "without_it_on_the_same_k_points": {"sizes_of_spin_moments_μB": {"Pu": 4.03}}, "list_of_orders": null}, "ground_state": {"method": "r²SCAN+rVV10", "program": "dft", "energy_above_hull_meV_per_atom": 18}, "notes_on_the_results": {"notes": ["A run with spin–orbit coupling can settle in several states, so it was started both afresh and from the saved density of a run without the coupling. The start from the density gives the values with the coupling, since it ended 31 meV per Pu atom below the fresh start, which had a gap of 0.50 eV. These starts can't rule out a still lower state. Each run that read the density was on the DFT code, and its time includes a repeat of the run that saved it.", "Spins are parallel out to 3.96 Å, and opposed in all of the Pu–Pu pairs at 4.01 Å. The spins form (010) layers 2.0 to 4.0 Å apart, two up and two down.", "The runs that ranked the magnetic orders may have filled the f orbitals differently, so their differences in energy aren't given. Another order may be as low or lower, so the one that is given isn't established."]}}